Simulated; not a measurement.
{"formula": "GaMo3S6", "space_group": "Imm2", "property": "effective masses", "method": {"name": "r²SCAN without spin–orbit coupling or phonons, as the bare bands' conductivity masses, averaged over each edge's carriers at 300 K", "program": "The DFT code and BoltzTraP2 26.3.1", "known_error": "We have no test on bands as narrow as its holes', whose masses depend strongly on the functional, and whose real carriers often hop as small polarons, while in our tests the electrons' masses of 12 semiconductors were 8% off HSE06's."}, "notes": ["A carrier's mass is the harmonic mean over directions.", "The distance to the next band is the least at one k-point, among the states within 0.1 eV of the edge.", "The calculated cell is nearly 3 copies of a smaller one. That folds the bands, so the next band can be the same one, brought from another wavevector."], "values": {"electron_mass_mₑ": 1.1, "electron_masses_by_direction_mₑ": {"along a": 0.76, "along c": 0.81, "along b": 3.8}, "electron_density_of_states_mass_mₑ": 1.7, "effective_density_of_conduction_states_at_300_K_per_cm3": 5.5e+19, "distance_to_the_next_conduction_band_eV": 0.05, "hole_mass_mₑ": 11, "hole_masses_by_direction_mₑ": {"along c": 7.6, "along a": 9.7, "along b": 24}, "hole_density_of_states_mass_mₑ": 13, "effective_density_of_valence_states_at_300_K_per_cm3": 1.1e+21, "distance_to_the_next_valence_band_eV": 0.0}, "structure": {"cell": {"a": 6.981, "b": 20.948, "c": 9.874}, "sites": [["Ga", "2a", 0, 0, 0], ["Ga", "2b", 0, 0.5, 0.253], ["Ga", "4d", 0, 0.1669, 0.2528], ["Mo", "4c", 0.2995, 0, 0.3609], ["Mo", "4d", 0, 0.1009, 0.6466], ["Mo", "4d", 0, 0.2342, 0.6513], ["Mo", "4d", 0, 0.4296, 0.6549], ["Mo", "8e", 0.2057, 0.1695, 0.8516], ["S", "4c", 0.2297, 0, 0.6194], ["S", "4c", 0.2507, 0, 0.1318], ["S", "4d", 0, 0.0768, 0.3878], ["S", "4d", 0, 0.0856, 0.8755], ["S", "4d", 0, 0.2568, 0.8835], ["S", "4d", 0, 0.2558, 0.3871], ["S", "4d", 0, 0.4095, 0.3883], ["S", "4d", 0, 0.4112, 0.8901], ["S", "8e", 0.2307, 0.3331, 0.6177], ["S", "8e", 0.2339, 0.332, 0.118]], "relaxed_in": "r²SCAN", "starting_structure": "a calculated one from the Materials Project"}, "ground_state": {"method": "r²SCAN", "program": "dft", "energy_above_hull_meV_per_atom": 29, "magnetic_order": "none"}, "notes_on_the_results": {"notes": ["Two bands meet at the valence top, to within 5 meV.", "The remaining notes are on the crystal's structure and ground state.", "At its size, the gap in r²SCAN is typically 20 to 40% too narrow, by our tests, and can be under half the real one."]}, "run_times": {"this_property": ["r²SCAN single point with band energies, 5 runs (40 atoms, 16 k-points): from 28 s (bands at 21 k-points) to 4.6 min (bands at 215 k-points) on 16 vCPUs, summing to 13 min.", "r²SCAN single point with band energies (40 atoms, 16 k-points, bands at 1 k-point): 34 s on 4 vCPUs (Intel Xeon).", "BoltzTraP2, band interpolation and Boltzmann transport (40 atoms, 12 bands, 325 irreducible k-points): 5 s on 4 vCPUs (AMD EPYC).", "Together these used 3.6 vCPU-hours."]}}